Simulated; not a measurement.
{"formula": "BaSr3Sn2", "space_group": "Pmc2_1", "property": "spin–orbit splittings at the band edges", "method": {"name": "r²SCAN with spin–orbit coupling", "program": "dft", "known_error": "In our tests on 11 semiconductors with no atom heavier than tellurium, r²SCAN's split-off energies were typically 5% under the measured ones (in Carrier and Wei, arXiv:cond-mat/0403409), while its gaps are usually too narrow, and its spin splittings have had only one test against measurement (Sakano et al., arXiv:1205.3005)."}, "notes": ["The bands, and so the gap, were made self-consistent with spin–orbit coupling, with no atom moved."], "caution": "The crystal's structure or ground state is in some doubt; see the notes after the results.", "structure": {"cell": {"a": 5.43, "b": 10.134, "c": 8.721}, "sites": [["Ba", "2a", 0, 0.07, 0], ["Sr", "2a", 0, 0.3279, 0.3704], ["Sr", "2b", 0.5, 0.178, 0.6709], ["Sr", "2b", 0.5, 0.4281, 0.0436], ["Sn", "2a", 0, 0.358, 0.7614], ["Sn", "2b", 0.5, 0.147, 0.2781]], "relaxed_in": "r²SCAN", "starting_structure": "a calculated one from the Alexandria database"}, "values": {"r²SCAN_gap_without_the_coupling_eV": 0.45, "r²SCAN_gap_with_the_coupling_eV": 0.43, "valence_top_at": "Γ", "conduction_bottom_at": "Γ", "valence_spin_splitting_meV": 0, "valence_spin_splitting_coefficient_α_eV_Å": 0.12, "conduction_spin_splitting_meV": 0, "conduction_spin_splitting_coefficient_α_eV_Å": 0.11}, "ground_state": {"method": "r²SCAN", "program": "dft", "energy_above_hull_meV_per_atom": 4, "magnetic_order": "none"}, "notes_on_the_results": {"notes": ["Without the coupling, neither edge is a threefold level that lies clear of the other bands, so no split-off energy is given.", "Spins at the valence edge: the band's two branches lie within 1 meV of each other. Near Γ they part by 2αk, with a linear coefficient α of 0.12 eV Å along [1 0 0] and next to nothing across it. The spins keep mostly to one axis, along [0 1 0]. Their component along it makes up 99% of their squared length, with each direction of k weighted by its splitting squared. Rashba's pattern makes up 59% of the spins' squared length, with the same weights.", "Spins at the conduction edge: the band's two branches lie within 1 meV of each other. Near Γ they part by 2αk, with a linear coefficient α of 0.11 eV Å along [1 0 0] and next to nothing across it. The spins keep mostly to one axis, along [0 1 0]. Their component along it makes up 100% of their squared length, with each direction of k weighted by its splitting squared. Rashba's pattern makes up 53% of the spins' squared length, with the same weights.", "The remaining notes are on the crystal's structure and ground state.", "In r²SCAN, a gap as narrow as this crystal's is often half the real one, or less."]}, "run_times": {"this_property": ["r²SCAN+SOC single point with band energies (12 atoms, 45 k-points, with a search for the band edges over many further k-points): 2.0 min on 16 vCPUs (AMD EPYC)."]}}